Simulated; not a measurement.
{"formula": "BiIn2IrO8", "space_group": "Cmmm", "property": "band gap", "method": {"name": "HSE06, without phonons or spin–orbit coupling", "program": "dft", "known_error": "In our one test on a magnet of a 4d or 5d metal HSE06's gap was about 2 eV wider than the measured one, and in 44 magnetic insulators of 3d metals it missed by 0.7 eV on average."}, "notes": ["Whether the gap is direct is judged in the zone of the magnetic cell, which is twice as large as the crystal's primitive cell and folds its bands.", "Spin–orbit coupling, which is left out, may narrow this gap.", "In our tests on 266 insulators with bismuth, it took 0.45 eV off the gap in the median, and up to 1.7.", "An atomic sphere holds only a third to three quarters of a 4d or 5d ion's spin.", "The remaining notes are on the crystal's structure and ground state.", "The magnetic orders were compared without spin–orbit coupling, which is strong on Ir, and can change which is lowest.", "r²SCAN can choose the wrong magnetic order, or give one to a crystal that really has none."], "structure": {"cell": {"a": 6.732, "b": 6.913, "c": 6.536}, "sites": [["Bi", "2a", 0, 0, 0], ["In", "4l", 0, 0.5, 0.2564], ["Ir", "2d", 0, 0, 0.5], ["O", "4g", 0.3078, 0, 0], ["O", "4h", 0.2855, 0, 0.5], ["O", "8n", 0, 0.1839, 0.2697]], "relaxed_in": "r²SCAN", "starting_structure": "a calculated one from the Alexandria database"}, "values": {"band_gap_eV": 1.92, "gap_type": "direct", "least_direct_gap_eV": 1.92, "band_gap_with_spin_orbit_eV": null, "sizes_of_the_largest_moments_within_atomic_spheres_μB": {"Ir": 0.89, "O": 0.18}}, "ground_state": {"method": "r²SCAN", "program": "dft", "energy_above_hull_meV_per_atom": 8, "band_gap_eV": 0.66, "band_gap_with_spin_orbit_eV": 0.64, "magnetic_order": "antiferromagnetic"}, "notes_on_the_results": {"notes": ["HSE06 with spin–orbit coupling isn't set up here for magnets. The change that the coupling makes in r²SCAN would leave a gap of 1.90 eV, but what it does to this partly filled shell there needn't hold in HSE06."]}, "run_times": {"this_property": ["HSE06 single point with band energies (24 atoms, 30 k-points, bands at 6 k-points, spin-polarised): 87 s on 16 vCPUs (AMD EPYC)."]}}